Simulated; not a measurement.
{"material": "Cd₀.₈₁₂₅Mg₀.₁₈₇₅Se/GaSb on GaSb(110)", "family": "junctions between semiconductors of different families", "design": {"substrate": "GaSb", "face": "110", "first": "Cd0.8125Mg0.1875Se", "second": "GaSb"}, "junction": "Cd₀.₈₁₂₅Mg₀.₁₈₇₅Se/GaSb on GaSb(110)", "substrate": "GaSb", "face": "110", "method": "VASP. Each layer is strained to the substrate's lattice and relaxed in r²SCAN+rVV10. Its band edges are HSE06's, plus the shift that spin–orbit coupling gives the valence edge in r²SCAN. A superlattice of the two, relaxed in r²SCAN, lines them up. An alloy's conduction edge is the centre of its lowest unfolded valley. Its valence edge comes from the centre of its cell's three top levels, split again by the standard three-band formula, with its parents' calculated splitting under this strain and the cell's own strength of spin–orbit coupling.", "check_against_measurements": {"summary": "Against 14 measured junctions between families, the barrier for holes missed by 0.38 eV on average and by up to 0.75. Ten have germanium or its tin alloy as one side, six of them from one laboratory, and all ten steps came out too large in size. Only two join a III–V to a II–VI, and both came out about 0.2 eV too small. The other two, with silicon and copper chloride, came out 0.6 eV too small, and silicon-rich layers were left out of these rules after that was seen. Ten were measured on (001), where the offset depends on the interface's make-up, and all were calculated on (110). Barriers for electrons missed by 0.34 on average, their changes were no better than predicting none, and the gaps weren't scored.", "properties": {"barrier for holes": {"bar": "missed, with values 0.38 eV off on average against a bar of 0.34, though its error in a change is 0.17 where predicting no change has 0.49", "least_change_taken_as_resolved": "0.65 eV"}}, "failed": {"barrier for electrons": "an error in a change of 0.34 eV, against a bar of 0.17 and 0.33 for predicting no change"}}, "limits": "The atoms are at rest and the interfaces abrupt. Each layer is taken as coherent and uniform, whether or not it could be grown so. This method's gaps are mostly too small, by up to about 0.3 eV in cubic III–V compounds, 0.5 in cubic II–VI ones and 0.9 in ZnO, so it can close a narrow gap that is really open. Real interfaces between families mix and dope each other, which is left out. Against the centre of the top levels in cells of 256 atoms, in r²SCAN without spin–orbit coupling, an alloy's valence edge was mostly within 0.04 eV, but up to 0.12 too low in alloys of very unlike anions, whose highest, partly localised level lay up to 0.18 above it. The small cell also mixes the valleys, so the conduction edge can lie 0.3 eV above the cell's lowest level, and is then uncertain by about 0.1.", "definition": "A barrier is the step in energy that a carrier meets in passing from the first layer into the second, as the mean of the superlattice's two interfaces. For electrons it is the second layer's conduction edge less the first's, and for holes the first layer's valence edge less the second's.", "barriers_eV": {"HSE06": {"electrons": 0.514, "holes": -1.516}, "HSE06 with spin–orbit coupling": {"electrons": 0.514, "holes": -1.635}}, "alignment_as_calculated": "of type II, with electrons in the first layer and holes in the second, whose edges lie 0.08 eV apart (within the method's error of touching), though its smaller barrier is near enough to zero for the method's error to change the type", "first_layer": {"material": "Cd0.8125Mg0.1875Se", "cell": "one special quasirandom structure of 32 atoms", "unstrained_a_by_Vegards_law_A": 6.081, "mean_strain_in_plane_percent": 0.46, "strain_along_growth_axis_percent": -0.5, "mean_tensile_stress_in_plane_GPa": 0.4, "mean_bond_lengths_A": {"Cd–Se": 2.652, "Mg–Se": 2.576}, "band_gap_eV": {"HSE06": 1.817, "HSE06 with spin–orbit coupling": 1.715}, "HSE06_valleys_above_conduction_edge_eV": {"Γ": [0.0], "L": [1.72, 1.72, 1.78, 1.77], "X": [2.2, 2.19, 2.17], "Δ": [2.31, 2.31, 2.29]}, "splitting_of_top_two_valence_bands_from_its_parents_under_this_strain_eV": 0.029, "small_cells_own_highest_level_above_the_valence_edge_eV": 0.005, "structure_before_relaxing": {"cell_A": [[8.639, 0.0, 0.0], [0.0, 12.218, 0.0], [0.0, 0.0, 8.576]], "symbols": ["Cd", "Se", "Cd", "Se", "Cd", "Se", "Cd", "Se", "Cd", "Se", "Cd", "Se", "Cd", "Se", "Cd", "Se", "Cd", "Se", "Cd", "Se", "Mg", "Se", "Mg", "Se", "Cd", "Se", "Cd", "Se", "Mg", "Se", "Cd", "Se"], "positions_A": [[0.0, 0.0, 1.072], [0.0, 1.527, 3.216], [2.16, 3.054, 3.216], [2.16, 4.582, 1.072], [0.0, 0.0, 5.36], [0.0, 1.527, 7.504], [2.16, 3.054, 7.504], [2.16, 4.582, 5.36], [0.0, 6.109, 1.072], [0.0, 7.636, 3.216], [2.16, 9.164, 3.216], [2.16, 10.691, 1.072], [0.0, 6.109, 5.36], [0.0, 7.636, 7.504], [2.16, 9.164, 7.504], [2.16, 10.691, 5.36], [4.32, 0.0, 1.072], [4.32, 1.527, 3.216], [6.48, 3.054, 3.216], [6.48, 4.582, 1.072], [4.32, 0.0, 5.36], [4.32, 1.527, 7.504], [6.48, 3.054, 7.504], [6.48, 4.582, 5.36], [4.32, 6.109, 1.072], [4.32, 7.636, 3.216], [6.48, 9.164, 3.216], [6.48, 10.691, 1.072], [4.32, 6.109, 5.36], [4.32, 7.636, 7.504], [6.48, 9.164, 7.504], [6.48, 10.691, 5.36]]}, "structure_after_relaxing": {"cell_A": [[8.639, 0.0, 0.0], [0.0, 12.218, 0.0], [0.0, 0.0, 8.557]], "symbols": ["Cd", "Se", "Cd", "Se", "Cd", "Se", "Cd", "Se", "Cd", "Se", "Cd", "Se", "Cd", "Se", "Cd", "Se", "Cd", "Se", "Cd", "Se", "Mg", "Se", "Mg", "Se", "Cd", "Se", "Cd", "Se", "Mg", "Se", "Cd", "Se"], "positions_A": [[-0.001, 0.006, 1.053], [0.001, 1.541, 3.212], [2.178, 3.046, 3.221], [2.167, 4.577, 1.066], [-0.005, -0.008, 5.361], [-0.059, 1.589, 7.481], [2.168, 3.031, 7.472], [2.204, 4.622, 5.35], [-0.008, 6.091, 1.064], [-0.0, 7.642, 3.214], [2.18, 9.158, 3.226], [2.168, 10.698, 1.065], [-0.015, 6.074, 5.349], [0.003, 7.65, 7.479], [2.18, 9.158, 7.468], [2.213, 10.754, 5.35], [4.329, 0.017, 1.056], [4.326, 1.494, 3.256], [6.469, 3.061, 3.225], [6.478, 4.538, 1.023], [4.32, 0.022, 5.361], [4.37, 1.54, 7.438], [6.456, 3.059, 7.474], [6.423, 4.586, 5.4], [4.335, 6.105, 1.072], [4.323, 7.585, 3.269], [6.463, 9.155, 3.228], [6.478, 10.685, 1.068], [4.321, 6.081, 5.361], [4.322, 7.595, 7.438], [6.466, 9.156, 7.465], [6.422, 10.746, 5.347]]}}, "second_layer": {"material": "GaSb", "cell": "four atoms", "unstrained_a_by_Vegards_law_A": 6.109, "mean_strain_in_plane_percent": 0.0, "strain_along_growth_axis_percent": 0.0, "mean_tensile_stress_in_plane_GPa": -0.1, "mean_bond_lengths_A": {"Ga–Sb": 2.645}, "band_gap_eV": {"HSE06": 0.815, "HSE06 with spin–orbit coupling": 0.593}, "HSE06_valleys_above_conduction_edge_eV": {"Γ": [-0.0], "L": [0.19, 0.19, 0.19, 0.19], "Δ": [0.55, 0.55, 0.55], "X": [0.6, 0.6, 0.6]}, "r2SCAN_splitting_of_top_two_valence_bands_eV": 0.0, "structure_before_relaxing": {"cell_A": [[4.32, 0.0, 0.0], [0.0, 6.109, 0.0], [0.0, 0.0, 4.32]], "symbols": ["Ga", "Sb", "Ga", "Sb"], "positions_A": [[0.0, 0.0, 1.08], [0.0, 1.527, 3.24], [2.16, 3.054, 3.24], [2.16, 4.582, 1.08]]}, "structure_after_relaxing": {"cell_A": [[4.32, 0.0, 0.0], [0.0, 6.109, 0.0], [0.0, 0.0, 4.32]], "symbols": ["Ga", "Sb", "Ga", "Sb"], "positions_A": [[0.0, 0.0, 1.08], [0.0, 1.527, 3.24], [2.16, 3.054, 3.24], [2.16, 4.582, 1.08]]}}, "superlattice_before_relaxing": {"cell_A": [[8.639, 0.0, 0.0], [0.0, 12.218, 0.0], [0.0, 0.0, 34.393]], "symbols": ["Cd", "Se", "Cd", "Se", "Cd", "Se", "Cd", "Se", "Cd", "Se", "Cd", "Se", "Cd", "Se", "Cd", "Se", "Cd", "Se", "Cd", "Se", "Mg", "Se", "Mg", "Se", "Cd", "Se", "Cd", "Se", "Mg", "Se", "Cd", "Se", "Cd", "Se", "Cd", "Se", "Cd", "Se", "Cd", "Se", "Cd", "Se", "Cd", "Se", "Cd", "Se", "Cd", "Se", "Cd", "Se", "Cd", "Se", "Mg", "Se", "Mg", "Se", "Cd", "Se", "Cd", "Se", "Mg", "Se", "Cd", "Se", "Ga", "Sb", "Ga", "Sb", "Ga", "Sb", "Ga", "Sb", "Ga", "Sb", "Ga", "Sb", "Ga", "Sb", "Ga", "Sb", "Ga", "Sb", "Ga", "Sb", "Ga", "Sb", "Ga", "Sb", "Ga", "Sb", "Ga", "Sb", "Ga", "Sb", "Ga", "Sb", "Ga", "Sb", "Ga", "Sb", "Ga", "Sb", "Ga", "Sb", "Ga", "Sb", "Ga", "Sb", "Ga", "Sb", "Ga", "Sb", "Ga", "Sb", "Ga", "Sb", "Ga", "Sb", "Ga", "Sb", "Ga", "Sb", "Ga", "Sb", "Ga", "Sb", "Ga", "Sb"], "positions_A": [[8.638, 0.006, 1.053], [0.001, 1.541, 3.212], [2.178, 3.046, 3.221], [2.167, 4.577, 1.066], [8.634, 12.21, 5.361], [8.58, 1.589, 7.481], [2.168, 3.031, 7.472], [2.204, 4.622, 5.35], [8.631, 6.091, 1.064], [8.639, 7.642, 3.214], [2.18, 9.158, 3.226], [2.168, 10.698, 1.065], [8.624, 6.074, 5.349], [0.003, 7.65, 7.479], [2.18, 9.158, 7.468], [2.213, 10.754, 5.35], [4.329, 0.017, 1.056], [4.326, 1.494, 3.256], [6.469, 3.061, 3.225], [6.478, 4.538, 1.023], [4.32, 0.022, 5.361], [4.37, 1.54, 7.438], [6.456, 3.059, 7.474], [6.423, 4.586, 5.4], [4.335, 6.105, 1.072], [4.323, 7.585, 3.269], [6.463, 9.155, 3.228], [6.478, 10.685, 1.068], [4.321, 6.081, 5.361], [4.322, 7.595, 7.438], [6.466, 9.156, 7.465], [6.422, 10.746, 5.347], [8.638, 0.006, 9.61], [0.001, 1.541, 11.769], [2.178, 3.046, 11.778], [2.167, 4.577, 9.623], [8.634, 12.21, 13.918], [8.58, 1.589, 16.038], [2.168, 3.031, 16.029], [2.204, 4.622, 13.907], [8.631, 6.091, 9.621], [8.639, 7.642, 11.771], [2.18, 9.158, 11.783], [2.168, 10.698, 9.622], [8.624, 6.074, 13.906], [0.003, 7.65, 16.036], [2.18, 9.158, 16.024], [2.213, 10.754, 13.907], [4.329, 0.017, 9.613], [4.326, 1.494, 11.813], [6.469, 3.061, 11.782], [6.478, 4.538, 9.58], [4.32, 0.022, 13.918], [4.37, 1.54, 15.995], [6.456, 3.059, 16.031], [6.423, 4.586, 13.957], [4.335, 6.105, 9.629], [4.323, 7.585, 11.826], [6.463, 9.155, 11.785], [6.478, 10.685, 9.625], [4.321, 6.081, 13.918], [4.322, 7.595, 15.995], [6.466, 9.156, 16.022], [6.422, 10.746, 13.904], [0.0, -0.0, 18.194], [0.0, 1.527, 20.354], [2.16, 3.054, 20.354], [2.16, 4.582, 18.194], [0.0, -0.0, 22.514], [0.0, 1.527, 24.673], [2.16, 3.054, 24.673], [2.16, 4.582, 22.514], [0.0, -0.0, 26.833], [0.0, 1.527, 28.993], [2.16, 3.054, 28.993], [2.16, 4.582, 26.833], [0.0, -0.0, 31.153], [0.0, 1.527, 33.313], [2.16, 3.054, 33.313], [2.16, 4.582, 31.153], [0.0, 6.109, 18.194], [0.0, 7.636, 20.354], [2.16, 9.164, 20.354], [2.16, 10.691, 18.194], [0.0, 6.109, 22.514], [0.0, 7.636, 24.673], [2.16, 9.164, 24.673], [2.16, 10.691, 22.514], [0.0, 6.109, 26.833], [0.0, 7.636, 28.993], [2.16, 9.164, 28.993], [2.16, 10.691, 26.833], [0.0, 6.109, 31.153], [0.0, 7.636, 33.313], [2.16, 9.164, 33.313], [2.16, 10.691, 31.153], [4.32, -0.0, 18.194], [4.32, 1.527, 20.354], [6.48, 3.054, 20.354], [6.48, 4.582, 18.194], [4.32, -0.0, 22.514], [4.32, 1.527, 24.673], [6.48, 3.054, 24.673], [6.48, 4.582, 22.514], [4.32, -0.0, 26.833], [4.32, 1.527, 28.993], [6.48, 3.054, 28.993], [6.48, 4.582, 26.833], [4.32, -0.0, 31.153], [4.32, 1.527, 33.313], [6.48, 3.054, 33.313], [6.48, 4.582, 31.153], [4.32, 6.109, 18.194], [4.32, 7.636, 20.354], [6.48, 9.164, 20.354], [6.48, 10.691, 18.194], [4.32, 6.109, 22.514], [4.32, 7.636, 24.673], [6.48, 9.164, 24.673], [6.48, 10.691, 22.514], [4.32, 6.109, 26.833], [4.32, 7.636, 28.993], [6.48, 9.164, 28.993], [6.48, 10.691, 26.833], [4.32, 6.109, 31.153], [4.32, 7.636, 33.313], [6.48, 9.164, 33.313], [6.48, 10.691, 31.153]]}, "superlattice_after_relaxing": {"cell_A": [[8.639, 0.0, 0.0], [0.0, 12.218, 0.0], [0.0, 0.0, 34.393]], "symbols": ["Cd", "Se", "Cd", "Se", "Cd", "Se", "Cd", "Se", "Cd", "Se", "Cd", "Se", "Cd", "Se", "Cd", "Se", "Cd", "Se", "Cd", "Se", "Mg", "Se", "Mg", "Se", "Cd", "Se", "Cd", "Se", "Mg", "Se", "Cd", "Se", "Cd", "Se", "Cd", "Se", "Cd", "Se", "Cd", "Se", "Cd", "Se", "Cd", "Se", "Cd", "Se", "Cd", "Se", "Cd", "Se", "Cd", "Se", "Mg", "Se", "Mg", "Se", "Cd", "Se", "Cd", "Se", "Mg", "Se", "Cd", "Se", "Ga", "Sb", "Ga", "Sb", "Ga", "Sb", "Ga", "Sb", "Ga", "Sb", "Ga", "Sb", "Ga", "Sb", "Ga", "Sb", "Ga", "Sb", "Ga", "Sb", "Ga", "Sb", "Ga", "Sb", "Ga", "Sb", "Ga", "Sb", "Ga", "Sb", "Ga", "Sb", "Ga", "Sb", "Ga", "Sb", "Ga", "Sb", "Ga", "Sb", "Ga", "Sb", "Ga", "Sb", "Ga", "Sb", "Ga", "Sb", "Ga", "Sb", "Ga", "Sb", "Ga", "Sb", "Ga", "Sb", "Ga", "Sb", "Ga", "Sb", "Ga", "Sb", "Ga", "Sb"], "positions_A": [[8.639, -0.099, 1.013], [-0.004, 1.344, 3.247], [2.176, 2.838, 3.19], [2.162, 4.426, 1.035], [8.63, 12.016, 5.395], [8.591, 1.396, 7.508], [2.181, 2.842, 7.445], [2.212, 4.429, 5.319], [8.636, 6.015, 1.016], [8.636, 7.442, 3.262], [2.176, 8.944, 3.212], [2.161, 10.525, 1.046], [8.622, 5.869, 5.391], [-0.003, 7.456, 7.509], [2.176, 8.964, 7.448], [2.209, 10.559, 5.33], [4.317, -0.089, 1.025], [4.317, 1.287, 3.305], [6.458, 2.845, 3.218], [6.474, 4.421, 1.05], [4.32, -0.192, 5.394], [4.377, 1.337, 7.457], [6.465, 2.849, 7.465], [6.421, 4.38, 5.398], [4.32, 6.026, 1.027], [4.321, 7.389, 3.316], [6.461, 8.945, 3.197], [6.475, 10.529, 1.038], [4.33, 5.884, 5.387], [4.318, 7.397, 7.457], [6.459, 8.965, 7.445], [6.421, 10.547, 5.32], [8.635, -0.184, 9.643], [-0.005, 1.343, 11.811], [2.174, 2.847, 11.76], [2.164, 4.377, 9.608], [8.639, 11.988, 13.952], [8.616, 1.416, 16.077], [2.188, 2.965, 16.105], [2.217, 4.43, 13.88], [8.627, 5.894, 9.652], [8.632, 7.434, 11.811], [2.173, 8.95, 11.755], [2.162, 10.502, 9.609], [8.634, 5.869, 13.959], [0.0, 7.493, 16.084], [2.184, 9.057, 16.098], [2.213, 10.538, 13.879], [4.323, -0.176, 9.642], [4.32, 1.291, 11.853], [6.46, 2.86, 11.751], [6.474, 4.339, 9.56], [4.313, -0.209, 13.939], [4.356, 1.356, 16.03], [6.467, 2.865, 15.978], [6.421, 4.392, 13.922], [4.33, 5.906, 9.651], [4.323, 7.387, 11.851], [6.463, 8.959, 11.762], [6.475, 10.493, 9.61], [4.326, 5.89, 13.942], [4.321, 7.431, 16.037], [6.457, 9.06, 16.099], [6.419, 10.543, 13.883], [-0.004, 0.134, 18.219], [-0.001, 1.737, 20.329], [2.163, 3.259, 20.387], [2.164, 4.736, 18.219], [0.003, 0.192, 22.482], [0.002, 1.723, 24.646], [2.162, 3.251, 24.694], [2.162, 4.782, 22.539], [-0.0, 0.199, 26.808], [-0.001, 1.727, 28.963], [2.159, 3.253, 29.014], [2.16, 4.78, 26.85], [-0.001, 0.209, 31.118], [-0.001, 1.679, 33.294], [2.159, 3.178, 33.282], [2.159, 4.789, 31.176], [-0.022, 6.206, 18.216], [0.001, 7.836, 20.312], [2.162, 9.367, 20.365], [2.162, 10.854, 18.196], [0.002, 6.309, 22.479], [0.001, 7.833, 24.648], [2.162, 9.359, 24.691], [2.162, 10.881, 22.528], [-0.001, 6.306, 26.807], [-0.001, 7.835, 28.963], [2.16, 9.362, 29.014], [2.16, 10.89, 26.848], [-0.001, 6.316, 31.119], [-0.001, 7.788, 33.293], [2.159, 9.286, 33.286], [2.159, 10.898, 31.178], [4.329, 0.129, 18.216], [4.329, 1.742, 20.32], [6.486, 3.28, 20.353], [6.485, 4.669, 18.125], [4.32, 0.195, 22.476], [4.32, 1.722, 24.644], [6.48, 3.25, 24.68], [6.481, 4.782, 22.522], [4.32, 0.2, 26.808], [4.319, 1.727, 28.965], [6.479, 3.254, 29.013], [6.48, 4.777, 26.843], [4.319, 0.208, 31.121], [4.318, 1.678, 33.299], [6.478, 3.177, 33.291], [6.479, 4.787, 31.18], [4.351, 6.202, 18.212], [4.326, 7.839, 20.303], [6.484, 9.368, 20.389], [6.483, 10.839, 18.212], [4.321, 6.31, 22.473], [4.321, 7.832, 24.646], [6.48, 9.359, 24.696], [6.481, 10.888, 22.541], [4.321, 6.307, 26.807], [4.32, 7.835, 28.965], [6.479, 9.362, 29.014], [6.479, 10.89, 26.851], [4.32, 6.316, 31.121], [4.319, 7.788, 33.297], [6.478, 9.286, 33.281], [6.479, 10.899, 31.177]]}, "run_times": ["r²SCAN+rVV10 relaxation of a strained layer in VASP, 2 runs (4 to 32 atoms): 118 to 3,052 s each on 16 vCPUs (AMD EPYC).", "r²SCAN and HSE06 levels of a strained layer in VASP, 2 runs (4 to 32 atoms): 167 to 1,541 s each on 16 vCPUs (AMD EPYC, Intel Xeon).", "r²SCAN levels of a strained layer, without and with spin–orbit coupling, in VASP, 2 runs (4 to 32 atoms): 142 to 553 s each on 16 vCPUs (AMD EPYC).", "r²SCAN relaxation of the superlattice in VASP, 2 runs (128 atoms): 3,710 to 4,452 s each on 60 vCPUs (AMD EPYC)."]}